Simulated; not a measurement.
{"formula": "CaLu2S4", "space_group": "Pnma", "property": "band gap", "method": {"name": "HSE06, without phonons or spin–orbit coupling, but for the values that name the coupling", "program": "dft", "known_error": "In our tests on 150 semiconductors to which it gave 1 to 4 eV, HSE06 missed the measured gap by 0.3 eV on average, and was up to about 1 eV too narrow in ionic ones."}, "caution": "The crystal's structure or ground state is in some doubt; see the notes after the results.", "values": {"band_gap_eV": 2.43, "gap_type": "direct", "valence_top_at": "Γ", "conduction_bottom_at": "Γ", "least_direct_gap_eV": 2.43, "band_gap_with_spin_orbit_eV": 2.42}, "structure": {"cell": {"a": 12.756, "b": 3.824, "c": 12.949}, "sites": [["Ca", "4c", 0.1309, 0.25, 0.0841], ["Lu", "4c", 0.3522, 0.25, 0.2983], ["Lu", "4c", 0.3934, 0.25, 0.9179], ["S", "4c", 0.0317, 0.25, 0.8815], ["S", "4c", 0.2414, 0.25, 0.4739], ["S", "4c", 0.2833, 0.25, 0.7393], ["S", "4c", 0.4661, 0.25, 0.1186]], "relaxed_in": "r²SCAN", "starting_structure": "a measured one from the Crystallography Open Database"}, "ground_state": {"method": "r²SCAN", "program": "dft", "energy_above_hull_meV_per_atom": 0, "band_gap_eV": 1.86, "magnetic_order": "none"}, "notes_on_the_results": {"notes": ["The gap with spin–orbit coupling is HSE06's, less the 0.01 eV that the coupling takes from the gap in r²SCAN on this structure.", "The remaining notes are on the crystal's structure and ground state.", "Learned potentials relaxed some other structures of this formula and put them higher, and DFT didn't calculate them, so one may still be lower."]}, "run_times": {"this_property": ["HSE06 single point with band energies (28 atoms, 24 k-points, bands at 2 k-points): 33 s on 32 vCPUs (AMD EPYC).", "r²SCAN+SOC single point with band energies (28 atoms, 20 k-points, with a search for the band edges over many further k-points): 39 s on 16 vCPUs (AMD EPYC).", "Together these used 28 vCPU-minutes.", "Of these, the runs added for a study of the band edges with spin–orbit coupling (methods run: r²SCAN+SOC) used 10 vCPU-minutes.", "A calculation may also rest on runs that weren't added for it."]}}